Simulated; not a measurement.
{"formula": "LiPtBe4", "space_group": "F-43m", "property": "orbital make-up of the electronic states", "method": {"name": "r²SCAN, with Löwdin's projections of the states", "program": "our DFT code", "known_error": "In our tests on 61 crystals, our DFT code and VASP agreed within 0.05 eV on a centre and 1 point on a share nine times in ten, but another choice of orbitals often changes a share by 10 to 60% of itself, and typically moves a centre by 0.1 eV, or by 0.3 for an early metal's d and 0.7 for a metal's p."}, "notes": ["Our DFT code projects the states on free atoms' orbitals, made orthogonal by Löwdin's method, and our own script averages over energy, so counts and shares are approximate.", "A shell's centre is the mean energy of the middle 80% of its filled states, over all its element's atoms, and its marks are the means around their 10% and 90% points. Its count includes its share of the bonds, so a formally empty shell has one too.", "Energies are from the Fermi level, and states are counted down to −12 eV. A shell may have gaps between its marks, so its centre is a mean and needn't be a level. Weight in a distant band can pull a mark far out, and the centre too.", "Densities of states are of both spins, and are converged to about 5%, except beside narrow peaks and in dips. Those at the Fermi level are averaged over about 0.1 eV, so beside a steep edge they take in its tail.", "These states are calculated without spin–orbit coupling, which would split Pt 5d."], "caution": "Some of these results are doubtful; see the notes after them.", "values": {"filled_shells": {"Pt 5d": {"electrons_per_atom": 8.8, "centre_eV": -3.66, "lower_mark_eV": -5.2, "upper_mark_eV": -1.6}}, "states_at_the_fermi_level_per_eV_per_atom": 0.29, "mean_states_per_eV_per_atom_in_ranges_from_the_fermi_level": {"−1.5 to 0 eV": 0.38, "−0.3 to 0 eV": 0.38, "0 to 0.3 eV": 0.23, "0 to 1.5 eV": 0.11}, "shares_at_the_fermi_level_percent": {"Pt 5d": 13, "the rest": 87}, "states_at_the_fermi_level_per_eV_per_atom_of_its_element": {"Pt 5d": 0.23}}, "structure": {"cell": {"a": 6.093}, "sites": [["Li", "4a", 0, 0, 0], ["Pt", "4c", 0.25, 0.25, 0.25], ["Be", "16e", 0.6246, 0.6246, 0.6246]], "relaxed_in": "r²SCAN", "starting_structure": "a calculated one from the Alexandria database"}, "ground_state": {"method": "r²SCAN", "program": "our DFT code", "energy_above_hull_meV_per_atom": 0, "magnetic_order": "none"}, "notes_on_the_results": {"notes": ["Within 1.5 eV of the Fermi level the density of states, per eV and atom and averaged over about 0.1 eV, is highest (0.71) at −1.45 eV. It stays above half of that from −1.63 to −1.18 eV, which reaches beyond those 1.5 eV. Unaveraged, it is under 0.002, as in a gap or a very light band, from about +1.24 to +1.54 eV.", "The rest of the states lies in shells that aren't named, such as most elements' outer s, or in no orbital, as between the atoms. At the Fermi level it is so large that the named shells are a poor description. Most metals' empty p shells aren't projected on, so their neighbours' counts and shares take in part of that weight."]}, "run_times": {"this_property": ["Our DFT code, r²SCAN single point with density of states (6 atoms, 10×10×10 k-mesh, 19×19×19 k-mesh for the density of states): 11 s on 4 vCPUs (Intel Xeon)."]}}